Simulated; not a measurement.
{"property": "capture of carriers at a defect's level", "host": "α-Al₂O₃", "formula": "Al2O3", "space_group": "R-3c", "defect": "Zr on a site of Al next to an interstitial H", "symbol": "Zr_Al–H_i", "level": "(-1/-2)", "series": ["Capture at the levels of Zr_Al–H_i in α-Al₂O₃", "Capture at the (-1/-2) level of Zr_Al in α-Al₂O₃, alone and with a neighbouring defect", "Capture at the (-1/-2) level of H_i in α-Al₂O₃, alone and with a neighbouring defect"], "method": "Every value is calculated by DFT, and not measured, in our plane-wave PAW DFT code. Each is under its method's name: the screened hybrid HSE06; DD-r²SCAN, which is r²SCAN with a share of 1/ε∞ = 0.322 of unscreened exact exchange; the middle-range hybrid HISS; or plain r²SCAN, whose gap is too narrow. The cell has 190 sites, on r²SCAN's lattice, with one mean-value k-point and smooth cutoffs centred on 510 eV (HSE06 and HISS) and 540 eV (DD-r²SCAN and r²SCAN). Each charge's start came from a search of many sites, shapes and spins in r²SCAN and HSE06, on an earlier build. HSE06 relaxed those starts. To find two states that a downhill path joins, one charge's structure is then given the other charge and relaxed. Each method relaxed both states at those spins, and followed each along the line through the minima, with closed shells kept unpolarised. Lower electronic states were searched for at both minima's structures, and not at the other points. The points take a looser SCF tolerance than the default, which moved a test's energy by under 0.2 meV. Where the carrier leaves its orbital on the defect, the difference of the two curves is extended as a straight line. Levels have Kumagai and Oba's correction (Phys. Rev. B 89, 195205), and count from that method's own band edges. The ions beyond the cell are added, as a second vibration that a point charge displaces, to the relaxation energies, Huang–Rhys factors, light, barriers and cross-sections. Cross-sections follow Alkauskas, Yan and Van de Walle (Phys. Rev. B 90, 075202), on each method's anharmonic curves. All take HSE06's electron–phonon coupling with the bands within 26 meV of the edge, uncorrected for the cell's charge, and a point charge's Sommerfeld factor at HSE06's harmonic mean mass. That analysis is by our own code. There is no spin–orbit coupling, dispersion term, vibrational entropy or narrowing of the gap by vibrations.", "lab_check": {"result": "This kind missed most of the marks that were set before it was compared with measurements. Only its levels passed. The figures are HSE06's, mostly for Si, Ge and GaN, and no gate oxide or silicon nitride was checked.", "levels": "Passed in HSE06 and DD-r²SCAN, and missed in the other two. 55 of 57 were found, and missed by 0.13 eV on average (10% of the gap), and by up to 0.67. DD-r²SCAN's missed by 0.13, HISS's by 0.18 and r²SCAN's by 0.28. Differences within a host missed by 0.14 eV, which is 90% of their mean size, though those over 0.2 eV had the right sign in 93% of pairs. The only three in oxides (Ga₂O₃ and ZnO) were all about 0.4 eV too shallow (34 to 71% of their depth). HSE06's gaps of GaN and AlN are 8% too narrow, and the other hybrids' 5 to 16% too wide. Oxides' gaps may be further off.", "relaxation_energies": "Missed. 20 were too large by 0.17 eV on average (53% of the measured mean), as an offset and not a factor, and the other hybrids' were larger still. In GaN about 0.07 eV of that comes from how the measured ones are defined. Changes within a host were good to 28%, and those over 0.1 eV had the right sign in 96% of pairs. Ten phonon energies were 37% too low, largely as they leave out the ions beyond the cell.", "light": "Missed. All 16 energies were too low, by 0.45 eV on average (17%; DD-r²SCAN's missed by 12% and HISS's by 11%) and by up to 1.3 in ZnO, though changes over 0.2 eV within a host all had the right sign. Ten widths in GaN were within 11% on average, but their order was unreliable.", "cross_sections": "Missed badly. 30 of 44 got a value. The 16 that release under three times their relaxation energy were off by a median factor of 10, and by up to 10⁵. The other 14 were off by a median factor of about 6,000, and by up to 10¹⁰ or more, nearly all too low, as were all 7 at attractive centres.", "barriers": "Missed. The cross-sections' own had a value for only 11, which missed by 0.02 eV on average, or as much as their size. Of the 16 classical barriers on the curves, 8 were under 0.1 eV, and the rest were 0.12 to 2.3 eV. So a high barrier or a small cross-section here doesn't show that the real capture is slow."}, "known_error": "A random sample, of 69 levels of 25 defects, was repeated in HSE06 in a cell about twice as large, at one k-point. In gaps over 2 eV the levels moved by 0.3% of the gap on average, the relaxation energies by 1.5% of their mean and the barriers by 5% of theirs. In narrower gaps those were 1.3%, 7% and 27%, the last mostly in a few cases. Cross-sections typically moved under twofold, but at worst by over 10⁵ (in Ge). By the later, fuller set of those repeats, about one in nine distances between the minima, and one in seven Huang–Rhys factors, moved by 10% or more. Searching 26 crossings in all coordinates changed their barriers by about 20% of their mean, and lowered 5 by over 0.1 eV. In a small cell, VASP's HSE06 repeated 172 sums of the two relaxation energies to 0.3% of their mean in the wider gaps, and to 0.5% in the narrower. In one more it ended in another electronic state, and was 55% higher. A barrier that rests on an extended curve is rough. Searching 61 defects again, with three times the random moves, found a lower state at 7 of their 183 stable charges (4%).", "definitions": "Q is the mass-weighted distance along the straight line from the higher charge's minimum (x = 0) to the lower's (x = 1). A charge's relaxation energy is its energy at the other's structure above its own minimum. Its phonon energy is from the cell's curvature along Q about that minimum, and its Huang–Rhys factor counts the phonons in its relaxation. A barrier on the curves is the least classical energy at which the two states meet, with the carrier at its band's edge. Tunnelling or a crossing off the line can make a real activation energy far lower, and a repulsive centre's field adds to it. Marcus's is (released − λ)²/4λ, for the mean relaxation energy λ, where the two are within twofold. A capture is inverted if it releases more than the final charge's relaxation energy. Light's energies are vertical ones, between the level and that band's edge. They're given where they lie in the gap and both charges keep the carrier on the defect, and don't show that it glows. A width is at half height, for a Gaussian. It takes one vibration along the line for all those in the cell, and so is narrower than they would give wherever soft and stiff ones both take part. A cross-section is for direct capture by many phonons alone, into one final structure, and is the coefficient over √(3kT/m), with the density-of-states mass. It leaves out capture through excited or hydrogen-like states, other vibrations, Auger capture and light, so a real one can be far larger. The carrier is taken to be in its band, though many oxides trap holes by themselves. A host's atom between the sites, with an empty site beside it, has sometimes just swung aside by about 1 Å, with its bonds whole. A small v is a vacancy.", "notes_with_values_in_HSE06_unless_they_name_another_method": ["Some of these results are doubtful; see the notes after them."], "band_gap_eV": {"HSE06": 8.11, "DD-r²SCAN": 10.15, "HISS": 9.45, "r²SCAN": 7.15}, "level_above_valence_band_eV": {"HSE06": 7.98, "DD-r²SCAN": 9.06, "HISS": 8.71, "r²SCAN": 7.17}, "distance_between_the_minima_u½Å": {"HSE06": 1.02, "DD-r²SCAN": 1.02, "HISS": 1.02, "r²SCAN": 1.02}, "longest_move_of_an_atom_Å": {"HSE06": 0.08, "DD-r²SCAN": 0.08, "HISS": 0.08, "r²SCAN": 0.08}, "part_of_each_relaxation_energy_from_ions_beyond_the_cell_eV": 0.39, "states": [{"charge": -1, "net_spin_μB": 1, "structure_in_HSE06": "One H lies between the sites, with 1 Al at 1.69 Å and 1 Zr at 1.76 Å. One Zr lies on a 6-fold site of Al, with 1 H at 1.76 Å and 6 O at 2.07 to 2.22 Å. Those two atoms are 1.76 Å apart.", "relaxation_energy_eV": {"HSE06": 1.08, "DD-r²SCAN": 1.12, "HISS": 1.12, "r²SCAN": 1.07}, "phonon_energy_meV": {"HSE06": 75, "DD-r²SCAN": 77, "HISS": 77, "r²SCAN": 74}, "Huang_Rhys_factor": {"HSE06": 13.0, "DD-r²SCAN": 13.0, "HISS": 13.0, "r²SCAN": 13.0}}, {"charge": -2, "net_spin_μB": 2, "structure_in_HSE06": "One H lies between the sites, with 1 Al at 1.62 Å and 1 Zr at 1.78 Å. One Zr lies on a 6-fold site of Al, with 1 H at 1.78 Å and 6 O at 2.15 to 2.26 Å. Those two atoms are 1.78 Å apart.", "relaxation_is_a_rough_one_from_an_extended_curve_in": "r²SCAN", "relaxation_energy_eV": {"HSE06": 1.06, "DD-r²SCAN": 1.11, "HISS": 1.11, "r²SCAN": 1.01}, "phonon_energy_meV": {"HSE06": 73, "DD-r²SCAN": 76, "HISS": 76, "r²SCAN": 72}, "Huang_Rhys_factor": {"HSE06": 13.0, "DD-r²SCAN": 13.0, "HISS": 13.0, "r²SCAN": 12.0}}], "electron_capture": {"reaction": "Zr_Al–H_i(-1) + e⁻ → Zr_Al–H_i(-2)", "centre": "repulsive", "energy_released_eV": {"HSE06": 0.14, "DD-r²SCAN": 1.09, "HISS": 0.73, "r²SCAN": -0.02}, "barrier_on_the_curves_eV": {"DD-r²SCAN": 0.0, "HISS": 0.03}, "Marcus's_barrier_eV": {"HSE06": 0.2, "DD-r²SCAN": 0.0, "HISS": 0.03, "r²SCAN": 0.27}, "absorbed_light_that_frees_the_carrier_eV": {"HSE06": 1.22, "DD-r²SCAN": 2.21, "HISS": 1.85, "r²SCAN": 1.05}, "doubts_on_the_cross_section": "The coupling is that of one of several orbitals of nearly the same energy, so the carrier's own may differ. With the coupling at Zr_Al–H_i(-1) instead, HSE06 gives 7.9e-19 cm².", "direct_multiphonon_cross_section_at_300_K_cm²": {"HSE06": 5.7e-21, "DD-r²SCAN": 3.6e-18, "HISS": 1.5e-18, "r²SCAN": 3.2e-22}, "its_range_among_the_hybrids_in_decades": 2.8, "in_HSE06": {"coupling_eV_per_u½Å": 0.018, "coupling_taken_at": "Zr_Al–H_i(-2)", "Sommerfeld_factor_at_300_K": 0.011, "coefficient_at_300_K_cm³_per_s": 1.1e-13, "cross_section_cm²": {"150 K": 6.6e-22, "450 K": 2.9e-20}, "its_activation_energy_near_300_K_eV": 0.1}}, "hole_capture": {"reaction": "Zr_Al–H_i(-2) + h⁺ → Zr_Al–H_i(-1)", "centre": "attractive", "energy_released_eV": {"HSE06": 7.98, "DD-r²SCAN": 9.06, "HISS": 8.71, "r²SCAN": 7.17}, "barrier_rests_on_an_extended_curve_in": "HSE06, DD-r²SCAN, HISS and r²SCAN", "barrier_on_the_curves_eV": {"HSE06": "over 2.5", "DD-r²SCAN": "over 2.5", "HISS": "over 2.5", "r²SCAN": "over 2.5"}, "Marcus's_barrier_eV": {"HSE06": "over 2.5", "DD-r²SCAN": "over 2.5", "HISS": "over 2.5", "r²SCAN": "over 2.5"}, "emitted_light_eV": {"HSE06": 6.9, "DD-r²SCAN": 7.94, "HISS": 7.6, "r²SCAN": 6.1}, "its_width_at_0_K_eV": {"HSE06": 0.72, "DD-r²SCAN": 0.74, "HISS": 0.74, "r²SCAN": 0.72}, "doubts_on_the_cross_section": "In HSE06 the capture releases over three times its relaxation energy, where one vibration gives far too little, and other routes usually take over. An attractive centre often captures much faster through its hydrogen-like states.", "direct_multiphonon_cross_section_at_300_K_cm²": {"HSE06": "under 1e-24", "DD-r²SCAN": "under 1e-24", "HISS": "under 1e-24", "r²SCAN": "under 1e-24"}, "in_HSE06": {"coupling_eV_per_u½Å": 0.018, "coupling_taken_at": "Zr_Al–H_i(-1)", "Sommerfeld_factor_at_300_K": 31.0}}, "agreement_between_methods": {"the_level_lies": {"in the gap's upper half": "HSE06, DD-r²SCAN and HISS", "outside the gap": "r²SCAN"}, "the_lower_barrier_on_the_curves_is": {"the electron's": "HSE06, DD-r²SCAN, HISS and r²SCAN"}, "the_electron's_capture_is": {"not inverted": "HSE06, DD-r²SCAN, HISS and r²SCAN"}, "the_hole's_capture_is": {"inverted": "HSE06, DD-r²SCAN, HISS and r²SCAN"}, "range_of_λ_among_the_hybrids_as_percent_of_its_mean": 4}, "atoms_in_HSE06": {"orbital_that_takes_the_carrier": "By Löwdin's projections at x = 0.5 and one k-point, which can make like atoms differ, it has 83% on Zr1 (mostly d), and 0% on the half of the atoms that is furthest from the defect.", "bonds_and_near_distances_that_change_most_Å_from_-1_to_-2": ["O1–Zr1 2.074 → 2.152", "O2–Zr1 2.082 → 2.152", "Al1–H1 1.686 → 1.617", "O2–Al4 1.931 → 1.878", "Al3–O10 1.922 → 1.969", "Al2–O5 1.879 → 1.834"], "columns": "atom | place at x = 0, in Å from the defect's middle | move to x = 1, in Å | moments at x = 0 and 1, in μB | Bader charges likewise", "nearest_atoms": ["H1 | 0.01 -0.02 0.88 | -0.03 0.01 0.02 | 0.01 0.03 | -0.62 -0.68", "Zr1 | -0.01 0.02 -0.88 | 0.00 -0.03 0.00 | 0.68 1.26 | 2.06 1.56", "Al1 | -0.01 -0.01 2.57 | 0.00 0.00 -0.05 | 0.00 0.00 | 2.58 2.57", "O1 | 0.86 1.77 -0.20 | 0.02 0.06 0.01 | 0.04 0.07 | -1.66 -1.71", "O2 | -1.97 -0.12 -0.19 | -0.08 -0.03 0.00 | 0.03 0.07 | -1.66 -1.71", "O3 | 1.78 0.10 2.00 | 0.02 -0.01 0.01 | 0.00 0.01 | -1.73 -1.74", "O4 | -0.82 -1.60 2.00 | -0.01 -0.02 0.02 | 0.00 0.01 | -1.73 -1.74", "O5 | 1.08 -1.66 -0.23 | 0.05 -0.04 0.04 | 0.04 0.07 | -1.67 -1.71", "O6 | -1.00 1.49 1.99 | -0.01 0.03 0.02 | 0.00 0.01 | -1.73 -1.74", "O7 | 1.52 -0.06 -2.47 | 0.02 0.01 -0.04 | 0.01 0.03 | -1.67 -1.69", "O8 | -0.75 1.36 -2.49 | -0.01 0.00 -0.02 | 0.02 0.03 | -1.68 -1.69", "O9 | -0.81 -1.32 -2.47 | -0.02 -0.01 -0.04 | 0.01 0.03 | -1.67 -1.69", "Al2 | 2.40 -1.43 1.09 | 0.01 -0.01 0.01 | 0.01 0.01 | 2.59 2.59", "Al3 | -2.46 1.41 0.66 | 0.05 -0.01 -0.03 | 0.00 0.03 | 2.59 2.58", "Al4 | -2.44 -1.40 -1.56 | 0.03 0.01 0.00 | 0.01 0.03 | 2.59 2.58", "O10 | -3.17 2.65 1.95 | 0.00 0.00 0.00 | 0.00 0.00 | -1.73 -1.73"]}, "curves_in_HSE06": {"columns": "x | Q in u½Å | the cell's energy in eV above its own minimum, of Zr_Al–H_i(-1) | of Zr_Al–H_i(-2). Brackets mark a point that the curve leaves out, as one charge's electrons are changing their state there or before it, and a dash one that wasn't obtained.", "points": ["-1.91 | -1.94 | 2.480 | –", "-1.41 | -1.43 | 1.402 | –", "-0.93 | -0.94 | 0.602 | –", "-0.45 | -0.46 | 0.142 | (1.098)", "0.00 | 0.00 | 0.000 | 0.663", "0.25 | 0.25 | 0.043 | 0.374", "0.50 | 0.51 | 0.172 | 0.166", "0.75 | 0.76 | 0.386 | 0.042", "1.00 | 1.02 | 0.684 | 0.000", "1.46 | 1.48 | 1.446 | 0.139", "1.95 | 1.98 | (2.477) | 0.599", "2.46 | 2.50 | – | 1.398", "2.99 | 3.04 | – | 2.597"]}, "host_crystal": {"primitive_cell_Å": ["-4.7596 0.0000 0.0000", "2.3798 -4.1219 0.0000", "-2.3798 1.3740 4.3321"], "supercell_matrix": [[-2, -3, -1], [0, 2, -1], [3, 0, -1]], "nearest_image_Å": 12.7, "means_over_directions_in_r²SCAN": {"optical_permittivity": 3.1, "static_permittivity": 10.1, "mean_longitudinal_optical_phonon_meV": 108}, "masses_of_one_band_and_valley_in_HSE06": {"electron": {"density_of_states": 0.38, "harmonic_mean": 0.38}, "hole": {"density_of_states": 2.1, "harmonic_mean": 0.9}}}, "notes_on_the_results": {"notes_with_values_in_HSE06_unless_they_name_another_method": ["In r²SCAN the level lies outside the gap, so one of the two charges would give up its carrier to a band."]}, "run_times": ["HSE06 relaxation and search for lower electronic states in our DFT code, 3 runs (191 atoms): 22 to 76 s each on one H100.", "HSE06 in our DFT code: both charges' relaxations, the points of both curves, and the searches for lower electronic states (191 atoms): 222 s on one H100.", "HSE06 relaxation of the perfect supercell, and band edges in the primitive cell, in our DFT code (190 atoms): 22 s on one H200.", "HSE06 electron–phonon couplings with the band edges in our DFT code (191 atoms): 149 s on one H100.", "DD-r²SCAN in our DFT code: both charges' relaxations, the points of both curves, and the searches for lower electronic states (191 atoms): 390 s on one H100.", "DD-r²SCAN relaxation of the perfect supercell, and band edges in the primitive cell, in our DFT code (190 atoms): 14 s on one H200.", "HISS in our DFT code: both charges' relaxations, the points of both curves, and the searches for lower electronic states (191 atoms): 374 s on one H100.", "HISS relaxation of the perfect supercell, and band edges in the primitive cell, in our DFT code (190 atoms): 28 s on one H200.", "r²SCAN in our DFT code: both charges' relaxations, the points of both curves, and the searches for lower electronic states (191 atoms): 1,072 s on 32 vCPUs (AMD EPYC 9755).", "r²SCAN relaxation of the perfect supercell, and band edges in the primitive cell, in our DFT code (190 atoms): 12 s on 32 vCPUs (AMD EPYC)."]}